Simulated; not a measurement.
{"fragment": "SiI", "formula": "SiI", "face": "NbSi₂(10-12)", "about": "Part of a network of reactions for the thermal atomic layer deposition of NbSi2 on itself. The slab was cut from the crystal at rev-vdW-DF2's lattice (a = 4.810, c = 6.607 Å), and is 7.6 Å thick, with its lowest 52% of atoms held and Si outermost. In rev-vdW-DF2 it had the lowest surface energy, by only 1 to 3%, of 24 endings of 6 low-index faces that aren't polar, each in its smallest cell, at chemical potentials midway between those of the film's equilibria with its two neighbouring solids. In rev-vdW-DF2's tests of this slab with Cl, CO and an adatom, a finer k-mesh than the energies' moved an energy of adsorption by up to 0.006 eV (0.5%), a wider cell (where the site was the same) by 0.01 eV (1.0%), and more held layers by 0.03 eV (2.5%), where the percentages are of those energies' mean size.", "method": "Plane-wave PAW DFT. rev-vdW-DF2 made the structures and vibrations, from starts that learned potentials proposed, and r²SCAN+rVV10, optB88-vdW and RPBE are single points on those structures. optB88-vdW is close kin to rev-vdW-DF2, so their agreement shows little, and RPBE has no dispersion, so it binds large fragments too weakly. A star marks what is adsorbed. Each fragment is alone in its cell on a clean face, where a film that grows is crowded and rough. Energies are electronic, with no zero-point energy unless they say so. The slab is Nb27Si60, with its lowest 45 atoms held, in a cell of 1.53 nm² by 25 Å, with a dipole correction. Its k-mesh is 2×2 shifted for structures and 3×3 shifted for energies, which are extrapolated from a Gaussian smearing of 0.2 eV. Each energy had a search for lower electronic states. rev-vdW-DF2's also tested for a magnet, and the other methods have spin only where it found one. Free molecules and solids were relaxed in rev-vdW-DF2 too, in cells and meshes of their own, and each method has one cutoff for them and the slab. Atoms count as bonded within 1.22 times the sum of their covalent radii plus 0.1 Å, and hollows of different stacking aren't told apart. Wavenumbers are with the slab held still, so by the reduced mass the stretch of a bond to one of its atoms is too low, by up to about half where that atom is much the lighter.", "search": "The learned potential PET-MAD relaxed 40 starts, which were made by docking it at random sites. It then tried 16 changes to the lowest. Another learned potential relaxed 48 more starts. DFT relaxed 3 of the proposed structures.", "known_errors": ["Against 9 binding energies of H, O and small molecules on Ru, Rh and Ir, derived from measurements, the mean absolute error was 0.33 eV (29% of the mean size) in rev-vdW-DF2, 0.49 (43%) in r²SCAN+rVV10, 0.33 (29%) in optB88-vdW and 0.29 (25%) in RPBE. In rev-vdW-DF2, all of them were too strong. RPBE's error is mostly that of NH₃ and two alkanes, which it binds too weakly or not at all. In rev-vdW-DF2, 7 differences between them of over 0.2 eV (0.61 on average) were 25% off, and 100% had the right sign. So rev-vdW-DF2 missed our pass mark (0.2 eV and 25%, with differences under 50% off and 85% right in sign). Trends between faces are barely tested. No measured case had a halogen, a precursor or a large ligand, or was on Mo or a compound.", "A random 75 early fragments were searched again, about three times as hard and from another seed. In rev-vdW-DF2 that found a state over 0.1 eV lower (3% of a mean formation energy) in 6 of them, by at most 0.8 eV. The larger ones among them had had about 50 to 65 starts on PET-MAD, where later ones have 112."], "first_starts_that_became_something_else_on_PET-MAD": {"I* + Si*": 10}, "formation_energy_eV": {"reaction": "SiH4(g) + HI(g) → SiI* + 2.5 H2(g)", "rev-vdW-DF2": -1.77, "r²SCAN+rVV10": -1.77, "optB88-vdW": -1.65, "RPBE": -1.21, "range": "0.56 eV, 35% of their mean size (0.12 eV without RPBE)", "signs": "agree"}, "in_rev-vdW-DF2": {"bonded": "Si to 2 Nb and 2 Si", "bonds_to_the_slab_Å": {"Si1–Si(s)": [2.4, 2.42], "Si1–Nb(s)": [2.67, 2.72]}, "own_bonds_Å": {"Si1–I2": 2.48}, "bader_charge_e": -0.3, "bader_charges_e": {"Si1": 0.15, "I2": -0.45}, "work_function_eV": {"clean": 4.98, "with_it": 5.02}, "d_band_centre_of_the_bonded_atoms_when_clean_eV": 0.6, "largest_move_of_a_slab_atom_Å": 0.14, "wavenumbers_cm-1": "26 28 96 199 261 389", "poses_and_their_eV_above_it_on_the_structures_mesh": [["Si to 2 Nb and 2 Si", 0.0], ["Si to 2 Nb and 2 Si", 0.07]], "structure_Å": "Si1 0.00 0.00 0.41; I2 -0.58 -0.11 2.82; Nb(s) -1.78 -0.59 -1.55; Nb(s) 1.21 -1.75 -1.19; Si(s) -0.96 1.96 -0.64; Si(s) 2.14 0.73 -0.41"}, "doubts": ["Some of these results are doubtful; see the notes after them."], "notes_on_the_results": {"doubts": ["It has a pose 0.26 eV lower in rev-vdW-DF2 that counts as broken, though its Si–I distance is only 3.29 Å, so its energy depends on where a bond is taken to end.", "In DFT 1 of its 3 starts didn't stay whole, and the lowest of those became I* + Si*, so this minimum may be a high and short-lived one, whose energy is no guide to how strongly the face binds it."]}, "run_times": ["a search for a fragment's poses with the learned potential PET-MAD (89 atoms): 172 s on 16 vCPUs (Intel Xeon).", "relaxations with a learned potential, and not DFT (89 atoms): 6 s on one shared H100.", "rev-vdW-DF2 relaxation of a slab, 4 runs (87 to 89 atoms): 33 to 289 s each on 16 vCPUs (AMD EPYC, Intel Xeon).", "rev-vdW-DF2 single point on a slab, with a search for lower electronic states, 3 runs (87 to 89 atoms): 16 to 852 s each on 16 vCPUs (AMD EPYC, Intel Xeon).", "r²SCAN+rVV10 single point on a slab, with a search for lower electronic states, 2 runs (87 to 89 atoms): 89 to 347 s each on 16 vCPUs (AMD EPYC, Intel Xeon).", "optB88-vdW single point on a slab, with a search for lower electronic states, 2 runs (87 to 89 atoms): 37 to 48 s each on 16 vCPUs (AMD EPYC).", "RPBE single point on a slab, with a search for lower electronic states, 2 runs (87 to 89 atoms): 24 to 116 s each on 16 vCPUs (AMD EPYC, Intel Xeon).", "rev-vdW-DF2 force constants of an adsorbate by finite differences in the DFT code (89 atoms): 326 s on 16 vCPUs (Intel Xeon)."]}